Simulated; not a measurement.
{"formula": "ScHfCoIr", "space_group": "F-43m", "property": "surface energy and work function", "of": {"face": "(1 1 0)", "termination": "ScHfCoIr, with ScHfCoIr at 2.27 Å beneath it as cut"}, "method": {"name": "r²SCAN on a slab", "program": "dft", "known_error": "In our r²SCAN tests on four faces of Fe and Ni, work functions were 0.25 to 1.0 eV too low, and Fe's mean surface energy matched measurement; other magnets' are untested."}, "notes": ["The slab was started in the crystal's magnetic order, and no other was tried at the face.", "The surface stress is rough: in our test on one face of a metal, it went from 0.8 to 1.9 N/m with the mesh and the thickness.", "The moments are sizes, for each element's outermost atoms, however deep those lie. Each is within a sphere whose radius is about 0.4 of its atom's shortest bond, so a change in that bond at the face changes the value by that alone.", "The cut breaks 13.7 Co–Ir (3.21 Å), 13.7 Sc–Hf (3.21 Å), 6.9 Hf–Co (2.78 Å), 6.9 Hf–Ir (2.78 Å), 6.9 Sc–Co (2.78 Å) and 6.9 Sc–Ir (2.78 Å) bonds per nm², for the two new faces together.", "The slab is bare and stoichiometric. A learned potential (PET-OMat) chose its cut and starting positions, from which r²SCAN relaxed it. A reconstruction may have been missed, and no other thickness was tried.", "The values leave out spin–orbit coupling.", "The remaining notes are on the crystal's structure and ground state.", "r²SCAN can give a metal moments that are too large, or that the real one lacks, and can choose the wrong order."], "caution": "Some of these results are doubtful; see the notes after them.", "values": {"surface_energy_J_per_m2": 2.03, "work_function_eV": 4.17, "tensile_surface_stress_averaged_over_directions_N_per_m": 2.6, "outer_atoms_move_out_from_slab_middle_A": {"Sc": 0.13, "Hf": -0.05, "Co": -0.2, "Ir": -0.2}, "moment_within_spheres_of_topmost_atoms_μB": {"Co": 1.47}, "their_moment_within_spheres_in_the_crystal_μB": {"Co": 1.51}}, "structure": {"cell": {"a": 6.416}, "sites": [["Sc", "4a", 0, 0, 0], ["Hf", "4b", 0.5, 0.5, 0.5], ["Co", "4c", 0.25, 0.25, 0.25], ["Ir", "4d", 0.75, 0.75, 0.75]], "relaxed_in": "r²SCAN", "starting_structure": "a calculated one from the Alexandria database", "slab": {"atoms": 20, "thickness_A": 11.3, "surface_cell": {"a": 4.54, "b": 6.42, "gamma": 90.0}}}, "ground_state": {"method": "r²SCAN", "program": "dft", "energy_above_hull_meV_per_atom": 0, "magnetic_order": "ferromagnetic"}, "notes_on_the_results": {"notes": ["Those differ slightly, which adds to the error of any difference between the runs, and can by itself fail a check."]}, "run_times": {"this_property": ["The learned potential PET-OMat, first guess at the structure, which DFT may not use (4 atoms): 14 s on 4 vCPUs (Intel Xeon).", "The learned potential PET-OMat, screening and relaxations of candidate slabs, 3 runs (at most 96 atoms): from 25 s (1 face) to 71 s (8 faces) on 16 vCPUs, summing to 2.0 min.", "r²SCAN relaxation in a fixed cell, 5 runs (spin-polarised, cell with vacuum): from 35 s (12 atoms, 64 k-points, 6 steps) to 4.6 min (24 atoms, 40 k-points, 6 steps) on 16 vCPUs (Intel Xeon), summing to 14 min.", "r²SCAN single point, 7 runs (spin-polarised): from 35 s (12 atoms, 144 k-points, cell with vacuum) to 4.0 min (32 atoms, 81 k-points, cell with vacuum) on 16 vCPUs (Intel Xeon), summing to 18 min.", "r²SCAN single point, 2 runs (4 atoms, spin-polarised): 2.4 min (2,592 k-points) and 2.9 min (3,024 k-points) on 4 vCPUs (Intel Xeon).", "r²SCAN single point (4 atoms, 3,132 k-points, spin-polarised): 19 min on 4 vCPUs (Intel Xeon).", "Together these used 11 vCPU-hours.", "These runs were for 5 cuts of its faces together."]}}